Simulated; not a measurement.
{"formula": "CaFe2Si2", "space_group": "I4/mmm", "property": "shifts of the vibrations at Γ with pressure", "method": {"name": "harmonic modes at Γ, from force constants by displacements in r²SCAN, in cells with 2% less and more volume, with the shape and atoms relaxed, in the same magnetic order", "program": "The DFT code, with our own scripts for the modes and their slopes", "known_error": "In our only test on a metal, Sb, the slope was nearly twice the measured one, while in 14 insulators without moments, half of 62 measured slopes, all under 10 cm⁻¹ per GPa, were met within 0.4."}, "notes": ["A Grüneisen parameter is −d ln ν/d ln V, and a slope is that times the frequency over the bulk modulus, both at zero pressure and 0 K.", "In our tests on 20 non-magnetic metals in r²SCAN, 1.5 times the k-points along each axis changed the highest line's Grüneisen parameter by 3% or less in 18, and by 10 and 14% in the other two.", "The magnetic order lowers the symmetry, and so splits some lines. Their means are given.", "In our tests, two codes' Grüneisen parameters differed by up to 0.15 for lines above 170 cm⁻¹, and mostly by up to 0.4 for those from 90 to 150, and none under 90 was compared.", "The k-points can move a metal's low modes far: in our tests a denser mesh raised one by half in one metal, and made a large imaginary one real in another.", "The remaining notes are on the crystal's structure and ground state.", "r²SCAN puts the magnetic metals Cr, Fe and Co too low in energy beside many of their compounds, so one that has been made can seem unstable, most of all where that element is among its competing phases.", "r²SCAN can give a metal moments that are too large, or that the real one lacks, and can choose the wrong order."], "caution": "Some of these results are doubtful; see the notes after them.", "structure": {"cell": {"a": 3.896, "c": 10.415}, "sites": [["Ca", "2a", 0, 0, 0], ["Fe", "4d", 0, 0.5, 0.25], ["Si", "4e", 0, 0, 0.3796]], "relaxed_in": "r²SCAN", "starting_structure": "a calculated one from the Materials Project"}, "values": {"highest_mode_slope_cm-1_per_GPa": 4.8, "highest_mode_gruneisen_parameter": 1.25, "least_gruneisen_parameter_of_modes_from_50_cm-1": 1.25, "modes": [{"frequency_cm-1": 183, "symmetry": "Eg", "allowed_in": "Raman", "gruneisen_parameter": 1.38, "slope_cm-1_per_GPa": 2.7, "kinetic_energy_and_motion": "Fe 78%, Si 22%"}, {"frequency_cm-1": 209, "symmetry": "Eu", "allowed_in": "infrared", "gruneisen_parameter": 1.59, "slope_cm-1_per_GPa": 3.6, "kinetic_energy_and_motion": "Ca 74%, Fe 26%"}, {"frequency_cm-1": 210, "symmetry": "A2u", "allowed_in": "infrared", "gruneisen_parameter": 1.58, "slope_cm-1_per_GPa": 3.5, "kinetic_energy_and_motion": "Ca 81%"}, {"frequency_cm-1": 238, "symmetry": "B1g", "allowed_in": "Raman", "gruneisen_parameter": 1.46, "slope_cm-1_per_GPa": 3.7, "kinetic_energy_and_motion": "Fe 100%"}, {"frequency_cm-1": 332, "symmetry": "A1g", "allowed_in": "Raman", "gruneisen_parameter": 1.93, "slope_cm-1_per_GPa": 6.8, "kinetic_energy_and_motion": "Si 100%; stretches Si–Si and Fe–Si"}, {"frequency_cm-1": 351, "symmetry": "Eu", "allowed_in": "infrared", "gruneisen_parameter": 1.42, "slope_cm-1_per_GPa": 5.4, "kinetic_energy_and_motion": "Si 73%, Fe 20%; stretches Fe–Si"}, {"frequency_cm-1": 355, "symmetry": "Eg", "allowed_in": "Raman", "gruneisen_parameter": 1.39, "slope_cm-1_per_GPa": 5.3, "kinetic_energy_and_motion": "Si 78%, Fe 22%; stretches Fe–Si"}, {"frequency_cm-1": 360, "symmetry": "A2u", "allowed_in": "infrared", "gruneisen_parameter": 1.25, "slope_cm-1_per_GPa": 4.8, "kinetic_energy_and_motion": "Si 68%, Fe 32%; stretches Fe–Si"}], "bulk_modulus_GPa": 93, "percent_change_of_axes_for_1_percent_of_volume": {"a": 0.34, "c": 0.32}}, "ground_state": {"method": "r²SCAN", "program": "dft", "energy_above_hull_meV_per_atom": 33, "magnetic_order": "antiferromagnetic"}, "notes_on_the_results": {"notes": ["If it's really a metal, free electrons largely hide the infrared lines.", "A separate calculation of its harmonic spectrum, by frozen waves, found no imaginary mode at its own wavevectors.", "The remaining notes are on the crystal's structure and ground state.", "In its magnetic order, a distortion strains the crystal by up to 1.4% and shifts atoms by up to 0.08 Å, which is averaged out in the structure that is given."]}, "run_times": {"this_property": ["r²SCAN relaxation in a fixed cell, 7 runs (10 atoms, 675 k-points, spin-polarised): from 19 s (2 steps) to 34 s (4 steps) on 16 vCPUs (AMD EPYC), summing to 2.9 min.", "r²SCAN finite-difference Γ-point phonons with their ground state, 3 runs (10 atoms, 675 k-points, spin-polarised): 21 min each on 16 vCPUs (AMD EPYC), summing to 63 min.", "Together these used 17 vCPU-hours."]}}